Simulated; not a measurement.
{"film": "CoSi2", "face": "CoSi₂(110)", "precursor": "Co(CH2CHCH2)(CO)3", "co_reactants": ["Si3H8"], "about": "A calculated cycle of thermal atomic layer deposition (ALD), in growth on one face of the film itself, so it says nothing of nucleation on another material. Its values are calculated, and use a measurement only where they say so. The precursor and the process may never have been tried, and volatility wasn't calculated. * marks an adsorbed species, (g) a gas and (s) a solid. Formulas show which atoms are joined, and no multiple bonds.", "caveat": "In rev-vdW-DF2's tests of this slab with Cl, CO and an adatom, a finer k-mesh than the energies' moved an energy of adsorption by up to 0.03 eV (1.8%), a wider cell (where the site was the same) by 0.02 eV (1.3%), and more held layers by 0.03 eV (1.8%), where the percentages are of those energies' mean size.", "series": ["Thermal ALD on CoSi₂(110) with Si3H8, in which the metal's precursor changes", "Thermal ALD on CoSi₂(110) from Co(CH2CHCH2)(CO)3, in which the co-reactant changes", "Thermal ALD from Co(CH2CHCH2)(CO)3 and Si3H8, in which the film or its face changes"], "conditions": "Co(CH2CHCH2)(CO)3 at 10 Pa for 2 s, then Si3H8 at 100 Pa for 10 s, each followed by 5 s in vacuum.", "method": {"slab": "The slab was cut from the crystal at rev-vdW-DF2's lattice (a = 5.349 Å), and is 7.6 Å thick, with its lowest 60% of atoms held and Co and Si outermost. In rev-vdW-DF2 its surface energy is 16% above that of the lowest face that was tried, (111), at chemical potentials midway between those of the film's equilibria with its two neighbouring solids.", "dft": "Plane-wave PAW DFT in our DFT code. Each adsorbed fragment and each step was calculated alone on a slab about 11 to 14 Å wide. Learned potentials proposed poses and paths, and rev-vdW-DF2 gave the structures and the adsorbates' harmonic vibrations. r²SCAN+rVV10, optB88-vdW and RPBE are single points on those. optB88-vdW is close kin to rev-vdW-DF2, so their agreement shows little. RPBE has no dispersion, and can leave a molecule unbound on those structures, which acts as a false barrier to its landing, so its kinetics means little for bulky precursors.", "network": "The steps were listed by rule: the loss of each ligand, the scissions of small fragments, chosen transfers of H and of ligands, and the ways to volatile products. A step outside that list may be faster. A metal complex or silane that any of our cycles doses is taken only in the pose in which it lands, even where a step makes it on the face. Some have a form that is lower by 0.2 to about 2 eV, so such a step can be far too slow. A larger ligand breaks down only by the one or two routes that a rough search with the learned potential PET-MAD found easiest, and takes H in one order. That choice matters: for one Ru precursor, adding other cycles' carbon fragments cut the growth 7 to 600 times, and the precursor's own deposition thousands of times.", "rates": "Harmonic transition-state theory, on the adsorbates' own modes less a saddle's lowest, with those under 50 cm⁻¹ raised to that, and ideal gases with their full entropy. There's no tunnelling, and equivalent paths count once. Diffusion and a molecule's landing in its adsorbed state are assumed to have no barrier. An atom joins or leaves a solid, with no barrier, as a bare adatom. On a flat face a lone one usually lies well above the solid, so the last ligand may leave more easily at a real step or island. A metal atom can also do so with one of the face's O, as at a kink, and in a further run with one halogen. Either can give etching, which may or may not be real. Where DFT's layers of a compound film's own elements, or of Al or Zn, gather into islands, atoms also pass straight between those and the solids, which can speed etching as well as growth, though a step's values are a lone adatom's. Other atoms first have to leave theirs.", "simulation": "Our own mean-field rate equations, with 15 sites a nm² and nothing fitted to measurements, ran from the clean face for up to 100 cycles. Residues can go on building up for thousands, so even a growth that isn't marked as still changing may later fall, or stop. By-products never return, one with a metal, Si or B but no C or H leaves no faster than its vapour pressure in that functional allows (where it isn't also a reactant, and the calculated solids and 100 Pa of O2 can make it up; RPBE's is often many powers of ten above the others', and can give false etching), and the face keeps its structure. In a cycle, residues stay on top and block the face, and a solid that their chemical potentials favour is only noted. The precursor was also run by itself, on the steps that all its cycles on this face share, and once more with its metal's carbides, nitrides, oxides and phosphides free to grow and one atomic layer of the film within reach. Any carbon of its own can also become graphite, with no barrier, in a third such run, and in no other. In those three its own O, and its N except on a nitride, are crowded as its other fragments are. No other solid has a surface of its own, so the model can miss the growth of an oxide that ends a real window. The cycles ended sooner only where they repeated exactly, or were very slow to integrate. Any others are marked as still changing if their deposit varied by over 5% plus 0.005 atoms a nm² in the last 30, unless they swing. A swing's mean can depend on the time steps. The metal and each calculated compound of the film's two elements can grow, with no barrier to nucleation or to mixing, though a bare metal atom reaches a compound only through its pure solid, and one atomic layer of the earlier film can react in each cycle, or in the whole of a reactant's run by itself. Many windows rest on that depth. Si or B that nothing takes up stays adsorbed, so its dose limits itself by assumption. Bare foreign adatoms that are under 1e-20 a site name no solid, unless the face also holds islands of them, or bare carbon chains.", "crowding": "A fragment's binding weakens as in DFT's layers of it, or of one with the same two or more atoms other than H, and steeply beyond the densest, which a small cell can make too sharp for a large ligand. Any other, and NH3, is raised by the layer's spreading pressure times its van der Waals footprint, and if it's volatile by at most its binding. Any attraction in DFT's layers is left out, unless single atoms gather into islands. A gas with a calculated vapour pressure counts as volatile above 1e-4 Pa, a sharp switch that can itself start or stop the growth. Only this cycle's own layers lend their curves, so another cycle on this face may crowd the same fragment differently. A molecule that may lie on top of the layer takes almost no room, so one that evaporates slowly can pile up past a layer. A metal complex's saddle is raised as its reactants are, and any other by the mean of its two sides. There are no hydrogen bonds between unlike species, so NH3 and H2O are hindered too much. In 5678 of our rev-vdW-DF2 calculations of a fragment or a saddle in a layer of another, made after this rule was chosen, the mean rise was 0.52 eV, and 0.80 eV by this rule, whose mean error was 0.50 eV (77% of the rises' mean size). 40% of those layers were of O, CO, Cl or F, and 75% on pure metals. A full layer can jam, since a step's products need their whole size in it, which can give a false lack of growth. Growth can be very sensitive to those sizes: making one residue 7% smaller cut one cycle's a hundredfold, and giving fragments that differ only in H their own sizes, in place of one, moved some onsets by over 200 K, in several functionals alike. The model also assumes that H crowds only H, that bare metal atoms crowd only each other, that a co-reactant's own O, N, halogen, Si, B, Al or Zn species crowd only each other (but for O beside a halide or oxide precursor), and that all the rest crowd each other. In DFT's layers those groups do crowd each other. The assumption stands in for a real layer's defects and for reactions on top of it, so the groups' amounts can add up to more than a real face holds. One further run has a single group. Where a layer was calculated in two cells, and its lone fragment binds more strongly in the wider one than in the narrower, that gain is left out, as is any smaller repulsion."}, "checks_against_measurements": ["This model missed our pass mark against published processes (70% of each outcome right, and temperatures within 50 K, better than guessing their median and 75% in order). So did an earlier version, whose cases guided its changes. It ran at its own doses, on flat faces, and is fitted to no case, but wasn't built blind to any. Growth counted, self-limited or not, at any temperature that the paper tried, unless one foreign solid stayed favoured. The figures are rev-vdW-DF2's. Its new cases are too few for a pass. Of 6 processes that grew the metal, it grew it in 3, but all of those are just old cases with one more dose. In 6 that grew an oxide or a nitride, it grew no metal, but nothing else either. For 7 precursors, its temperatures of decomposition were a mean 219 K from the published ones (42% of the absolute temperature; +162 K with its sign), or 120 K (23%; +40 K) if their carbon can become graphite, against 85 K for guessing their median. Many of the published ones are only upper bounds, and one is disputed. On the old cases, which are no test of the changes, it grew the metal in 19 of the 24 that did (RPBE in 4, and rev-vdW-DF2 in 2 if every adsorbate crowds every other), and wrongly in 3 of the 11 that didn't. It was off by 78 K (16%; +58 K) in 18 lowest reported temperatures of growth, against 47 K for guessing, and by 267 K (50%; +255 K) in 8 of decomposition, or 126 K (24%; +37 K) with graphite, against 86 K. Temperatures outside 50 to 650 °C count as those ends, and without graphite 9 of the 15 precursors didn't decompose below 650 °C. Most of the processes that grew the metal burn the ligands of Ru, Rh or Ir, and none confirms the model's growth from a chloride, or of a silicide or an aluminide.", "The model also missed our pass mark on published processes for Co, Cu, Ni, Pt, W and four nitrides, with no silicide or aluminide among them. They were listed beforehand, but the model was then changed after runs on closely related cycles, and a few weren't calculated. In rev-vdW-DF2 it grew the metal in 13 of 15 that did (7 if every adsorbate crowds every other, and 4 in RPBE), though two of those were only a Cu precursor's own decomposition. The count stayed at 13 until more of nitrogen's steps were added, which made it 14, but that came after these results had been seen, so the gain is no test. It grew the metal in just 2 of 12 more that had been set aside as poorer tests. It grew a conducting nitride in 2 of 10 that did, and only from 450 °C. Of 28 that gave an oxide, another nitride or nothing, it wrongly grew the conductor in 11 (4 with that crowding), and nothing in 14. With O₂ or O₃ as the only co-reactant, all 12 processes of Co, Cu, Ni and W really gave oxides, but it gave the metal in 7. It was off by a mean 122 K (23% of the absolute temperature; +89 K with its sign) in 11 lowest reported temperatures of growth, most of all on the nitrides, against 79 K for guessing their median. In 11 temperatures of decomposition, many only bounds and none on Cu or Ni, it was off by 264 K (51%; +264 K), or 135 K (26%; +84 K) with graphite, against 66 K. Those figures count as 650 °C the 2 that didn't grow below that, and the 7 that didn't decompose (1 with graphite).", "Against the tabulated enthalpies of 26 whole reactions of 12 precursors (halides, carbonyls and RuO₄), for each molecule of precursor, the mean absolute error was 1.57 eV (47% of the mean size) in rev-vdW-DF2, 1.59 (47%) in r²SCAN+rVV10, 1.94 (57%) in optB88-vdW and 1.76 (52%) in RPBE. Every one was too far uphill in every method, so the methods' spread doesn't show this error. VASP repeated three of them in all but RPBE, and was a further 0.05 to 0.36 eV uphill (2% to 13% of the error). In rev-vdW-DF2, 93 differences between them of over 0.3 eV (5.1 on average) were 15% off, and 95% had the right sign. So rev-vdW-DF2 missed our pass mark (0.5 eV and 15%). For 3 that burn two precursors' ligands, the mean absolute error was 5.53 eV (8.9% of the mean size) in rev-vdW-DF2, 4.46 (7.1%) in r²SCAN+rVV10, 5.67 (9.1%) in optB88-vdW and 4.88 (7.8%) in RPBE. So rev-vdW-DF2 missed our pass mark (the same).", "Against 15 barriers of small molecules on Ru, Rh, Ir and NiAl, derived from measurements (three are those of functionals that match molecular beams, one of them RPBE), the mean absolute error was 0.41 eV (46% of the mean size) in rev-vdW-DF2, 0.50 (55%) in r²SCAN+rVV10, 0.35 (39%) in optB88-vdW and 0.16 (18%) in RPBE. On average rev-vdW-DF2 put the 7 from the gas 0.56 eV (77%) too low, the 5 splittings on the surface 0.29 eV (31%) too low and the 3 recombinations 0.28 eV (22%) too high. In rev-vdW-DF2, 29 differences between them of over 0.2 eV (0.87 on average) were 58% off, and 86% had the right sign. So rev-vdW-DF2 missed our pass mark (0.2 eV and 25%, with differences under 50% off and 85% right in sign). RPBE met it. Trends between faces are barely tested. No measured case had a halogen, a precursor or a large ligand, or was on Mo or a silicide.", "Against 9 binding energies of H, O and small molecules on Ru, Rh and Ir, derived from measurements, the mean absolute error was 0.33 eV (29% of the mean size) in rev-vdW-DF2, 0.49 (43%) in r²SCAN+rVV10, 0.33 (29%) in optB88-vdW and 0.29 (25%) in RPBE. In rev-vdW-DF2, all of them were too strong. RPBE's error is mostly that of NH₃ and two alkanes, which it binds too weakly or not at all. In rev-vdW-DF2, 7 differences between them of over 0.2 eV (0.61 on average) were 25% off, and 100% had the right sign. So rev-vdW-DF2 missed our pass mark (0.2 eV and 25%, with differences under 50% off and 85% right in sign). Trends between faces are barely tested. No measured case had a halogen, a precursor or a large ligand, or was on Mo or a compound."], "this_network": {"fragments": 64, "steps": {"with a saddle": 86, "with no saddle on their lowest proposed path": 6, "with an estimated top": 5, "dropped, since a fragment of theirs falls apart by itself": 1}, "layers": 15}, "how_steps_are_given": "Each functional's list is the reaction energy and the barrier (electronic, in eV), and log10 of the rate constant per second at 200, 300 and 400 °C. All are for the bare face, and count from reactants that lie apart, so crowding changes them. A rate is the constant times each reactant's coverage, and a landing's is for one site at its dose's pressure. The bonds and the prefactor are rev-vdW-DF2's, and the prefactor goes with the electronic barrier at 300 °C. The lists of fastest steps rank only scissions, chosen transfers and desorption, and not additions or most other reverse steps, which may be faster.", "cycle": {"simulation": "rev-vdW-DF2's at 400 °C", "outcome": "no growth of CoSi2, with solid C favoured", "route": "A closed route for one unit of film, which doesn't run at any useful rate. It's pieced together from the commonest steps in any of that simulation's cycles, with a preference for taking up a co-reactant and for ordinary by-products.", "net": {"reaction": "Co(CH2CHCH2)(CO)3(g) + 2/3 Si3H8(g) → CoSi2(s) + CH3CHCH2(g) + 3 CO(g) + 13/6 H2(g)", "electronic energy, and free energy at 200, 300 and 400 °C with each gas at 1 bar, in eV": {"rev-vdW-DF2": [0.14, -2.72, -3.27, -3.81], "r²SCAN+rVV10": [0.21, -2.65, -3.2, -3.74], "optB88-vdW": [0.36, -2.49, -3.04, -3.59], "RPBE": [0.18, -2.67, -3.22, -3.77]}, "agreement": "The functionals agree on the sign at 300 °C, where they differ by up to 0.23 eV, or 7% of its mean size.", "by_other_methods": {"about": "Enthalpy at 298 K, partly from measurement. The gases and the solid's free atoms are in each method, in Gaussians, with rev-vdW-DF2's vibrations. The atoms condense by their elements' measured enthalpies of sublimation (CRC Handbook, 2000), and a compound forms from its elements in rev-vdW-DF2. It has no spin–orbit coupling, whose lowering of a heavy atom would put deposition further downhill. No rate or simulation uses it. Against the tabulated enthalpies of 12 reductions of gaseous halides and oxides by H₂, the mean absolute error was 0.46 eV (20% of the mean size) in ωB97M-V, 0.55 (23%) in ωB97M(2) and 0.35 (15%) in CCSD(T). So ωB97M-V missed our pass mark (0.5 eV and 15%). On the 26 reactions by which the slabs' methods were checked, the mean absolute error was 0.72 eV (21% of the mean size) in ωB97M-V, 0.85 (25%) in ωB97M(2) and 0.32 (9.4%) in CCSD(T). On the 3 that burn ligands, the mean absolute error was 1.68 eV (2.7% of the mean size) in ωB97M-V, 1.68 (2.7%) in ωB97M(2) and 0.32 (2.1%) in CCSD(T) (on the 1 that gave a value). No scored case had Rh or Ir. The double hybrid ωB97M(2) can break down on Ni and Co complexes: it gives 4.0 eV for Ni(CO)4 → Ni + 4 CO, over twice CCSD(T)'s 1.9. No scored case had Co.", "enthalpy_at_25_°C_eV": {"ωB97M-V": -2.36, "ωB97M(2)": 1.32}}}, "doses": [{"dose": "Co(CH2CHCH2)(CO)3", "sum": "Co(CH2CHCH2)(CO)3(g) + CH* + 2 Si* → CoSi2(s) + CH3CHCH2(g) + 3 CO(g) + 1/2 C2*", "steps": [{"step": "Co(CH2CHCH2)(CO)3(g) → Co(CH2CHCH2)(CO)3*", "rev-vdW-DF2": [-0.53, 0.0, 3.8, 3.7, 3.4], "r²SCAN+rVV10": [-0.64, 0.0, 3.8, 3.7, 3.7], "optB88-vdW": [-0.67, 0.0, 3.8, 3.7, 3.7], "RPBE": [0.31, 0.31, -4.2, -3.4, -2.8]}, {"step": "Co(CH2CHCH2)(CO)3* → Co(CO)3* + CH2CHCH2*", "note": "Its top isn't a converged saddle, but is held where a learned potential's was. In DFT further bonds parted beyond its top.", "rev-vdW-DF2": [-2.6, 0.1, 11.2, 11.4, 11.5], "r²SCAN+rVV10": [-3.02, 0.14, 10.8, 11.0, 11.2], "optB88-vdW": [-2.37, 0.09, 11.3, 11.4, 11.6], "RPBE": [-2.06, 0.0, 12.2, 12.2, 12.2], "log10_prefactor": 12.3}, {"step": "Co(CO)3* → Co(CO)2* + CO*", "rev-vdW-DF2": [-0.3, 0.31, 9.8, 10.4, 10.8], "r²SCAN+rVV10": [-0.3, 0.44, 8.4, 9.2, 9.7], "optB88-vdW": [-0.36, 0.28, 10.1, 10.6, 10.9], "RPBE": [-0.39, 0.3, 9.9, 10.4, 10.8], "bonds_at_the_saddle": "Co–C 2.16 Å", "log10_prefactor": 13.1}, {"step": "Co(CO)2* → Co(CO)* + CO*", "note": "Its lowest proposed path had no saddle. Any further barrier is the height of a pose on that path over the lowest one.", "rev-vdW-DF2": [-1.37, 0.12, 12.2, 12.5, 12.7], "r²SCAN+rVV10": [-1.51, 0.19, 11.4, 11.8, 12.1], "optB88-vdW": [-1.23, 0.22, 11.1, 11.6, 11.9], "RPBE": [-1.32, 0.22, 11.1, 11.6, 12.0], "log10_prefactor": 13.5}, {"step": "Co(CO)* → Co* + CO*", "rev-vdW-DF2": [-0.18, 0.56, 6.8, 7.8, 8.5], "r²SCAN+rVV10": [-0.1, 0.66, 5.8, 7.0, 7.8], "optB88-vdW": [-0.23, 0.59, 6.5, 7.6, 8.3], "RPBE": [-0.23, 0.62, 6.2, 7.3, 8.1], "bonds_at_the_saddle": "Co–C 2.11 Å", "log10_prefactor": 12.7}, {"step": "CO* → CO(g)", "times": "3", "rev-vdW-DF2": [1.72, 1.72, -1.8, 1.2, 3.3], "r²SCAN+rVV10": [1.85, 1.85, -3.2, 0.1, 2.4], "optB88-vdW": [1.71, 1.71, -1.7, 1.3, 3.4], "RPBE": [1.39, 1.39, 1.7, 4.1, 5.8], "log10_prefactor": 16.3}, {"step": "CH* → C* + H*", "rev-vdW-DF2": [0.91, 1.78, -4.4, -1.2, 0.9], "r²SCAN+rVV10": [0.86, 1.88, -5.4, -2.1, 0.2], "optB88-vdW": [0.91, 1.8, -4.6, -1.4, 0.8], "RPBE": [0.96, 1.86, -5.2, -1.9, 0.4], "bonds_at_the_saddle": "C–H 1.75 Å", "log10_prefactor": 14.4}, {"step": "CH2CHCH2* + H* → CH3CHCH2*", "rev-vdW-DF2": [-0.42, 0.43, 8.5, 9.3, 9.9], "r²SCAN+rVV10": [-0.21, 0.56, 7.2, 8.2, 9.0], "optB88-vdW": [-0.59, 0.44, 8.4, 9.2, 9.8], "RPBE": [-0.62, 0.4, 8.9, 9.6, 10.2], "bonds_at_the_saddle": "C–H 1.52 Å", "log10_prefactor": 13.1}, {"step": "CH3CHCH2* → CH3CHCH2(g)", "rev-vdW-DF2": [1.36, 1.36, 4.1, 6.5, 8.1], "r²SCAN+rVV10": [1.53, 1.53, 2.3, 5.0, 6.8], "optB88-vdW": [1.45, 1.45, 3.2, 5.7, 7.5], "RPBE": [0.61, 0.61, 12.1, 13.1, 13.1], "log10_prefactor": 18.4}, {"step": "2 C* → C2*", "times": "1/2", "rev-vdW-DF2": [-0.64, 0.95, 3.5, 5.2, 6.4], "r²SCAN+rVV10": [-0.49, 1.35, -0.8, 1.7, 3.5], "optB88-vdW": [-0.66, 4.1, 5.7, 6.9], "RPBE": [-0.55, 1.14, 1.5, 3.6, 5.0], "bonds_at_the_saddle": "C–C 2.17 Å", "log10_prefactor": 13.6}, {"step": "Co* → Co(s)", "reaction_energy_eV": {"rev-vdW-DF2": 1.18, "r²SCAN+rVV10": 1.08, "optB88-vdW": 1.07, "RPBE": 1.26}}, {"step": "Co(s) + Si* → CoSi(s)", "reaction_energy_eV": {"rev-vdW-DF2": -1.18, "r²SCAN+rVV10": -0.94, "optB88-vdW": -1.02, "RPBE": -1.03}}, {"step": "CoSi(s) + Si* → CoSi2(s)", "reaction_energy_eV": {"rev-vdW-DF2": -0.18, "r²SCAN+rVV10": -0.16, "optB88-vdW": -0.19, "RPBE": -0.08}}]}, {"dose": "Si3H8", "sum": "2/3 Si3H8(g) + 1/2 C2* → 13/6 H2(g) + CH* + 2 Si*", "steps": [{"step": "Si3H8(g) → SiH3SiHSiH2* + 2 H*", "times": "2/3", "note": "No minimum was found for Si3H8*, whose pieces stand for it.", "rev-vdW-DF2": [-2.39, 0.0, 4.9, 4.9, 4.8], "r²SCAN+rVV10": [-2.98, 0.0, 4.9, 4.9, 4.8], "optB88-vdW": [-2.16, 0.0, 4.9, 4.9, 4.8], "RPBE": [-1.23, 0.0, 4.9, 4.9, 4.8]}, {"step": "SiH3SiHSiH2* → SiH2SiH* + SiH3*", "times": "2/3", "rev-vdW-DF2": [-0.97, 0.06, 11.6, 11.7, 11.7], "r²SCAN+rVV10": [-1.22, 0.1, 11.2, 11.3, 11.4], "optB88-vdW": [-0.86, 0.07, 11.6, 11.7, 11.7], "RPBE": [-0.83, 0.11, 11.1, 11.3, 11.4], "bonds_at_the_saddle": "Si–Si 2.40 Å", "log10_prefactor": 12.2}, {"step": "SiH2SiH* → SiH2* + SiH*", "times": "2/3", "note": "Its lowest proposed path had no saddle. Any further barrier is the height of a pose on that path over the lowest one.", "rev-vdW-DF2": [0.08, 5.2, 6.6, 7.6], "r²SCAN+rVV10": [-0.08, 0.86, 4.1, 5.7, 6.9], "optB88-vdW": [0.24, 0.7, 5.8, 7.1, 8.0], "RPBE": [-0.01, 0.72, 5.6, 7.0, 7.9], "log10_prefactor": 13.3}, {"step": "C2* → 2 C*", "times": "1/2", "rev-vdW-DF2": [0.64, 1.59, -3.5, -0.6, 1.4], "r²SCAN+rVV10": [0.49, 1.84, -6.2, -2.8, -0.5], "optB88-vdW": [0.66, 1.55, -3.1, -0.3, 1.7], "RPBE": [0.55, 1.69, -4.5, -1.5, 0.7], "bonds_at_the_saddle": "C–C 2.17 Å", "log10_prefactor": 13.3}, {"step": "SiH3* → SiH2* + H*", "times": "2/3", "rev-vdW-DF2": [0.03, 0.17, 11.9, 12.2, 12.4], "r²SCAN+rVV10": [-0.13, 0.16, 12.1, 12.3, 12.5], "optB88-vdW": [0.15, 0.2, 11.6, 11.9, 12.2], "RPBE": [0.06, 0.19, 11.7, 12.0, 12.3], "bonds_at_the_saddle": "Si–H 2.33 Å", "log10_prefactor": 13.7}, {"step": "SiH2* → SiH* + H*", "times": "4/3", "rev-vdW-DF2": [-0.36, 0.02, 12.9, 12.9, 12.9], "r²SCAN+rVV10": [-0.53, 0.0, 13.0, 13.1, 13.1], "optB88-vdW": [-0.28, 0.09, 12.2, 12.3, 12.4], "RPBE": [-0.4, 0.0, 13.0, 13.1, 13.1], "bonds_at_the_saddle": "Si–H 2.02 Å", "log10_prefactor": 13.1}, {"step": "SiH* → Si* + H*", "times": "2", "rev-vdW-DF2": [0.36, 0.63, 7.0, 8.1, 8.9], "r²SCAN+rVV10": [0.41, 0.77, 5.5, 6.9, 7.9], "optB88-vdW": [0.27, 0.56, 7.8, 8.8, 9.5], "RPBE": [0.41, 0.68, 6.4, 7.7, 8.5], "bonds_at_the_saddle": "Si–H 2.20 Å", "log10_prefactor": 13.7}, {"step": "C* + H* → CH*", "rev-vdW-DF2": [-0.91, 0.87, 4.3, 5.9, 7.0], "r²SCAN+rVV10": [-0.86, 1.02, 2.8, 4.7, 6.0], "optB88-vdW": [-0.91, 4.2, 5.8, 6.9], "RPBE": [-0.96, 0.9, 4.0, 5.7, 6.8], "bonds_at_the_saddle": "C–H 1.75 Å", "log10_prefactor": 13.6}, {"step": "2 H* → H2*", "times": "13/6", "rev-vdW-DF2": [0.13, 0.34, 10.7, 11.4, 11.8], "r²SCAN+rVV10": [0.29, 0.49, 9.2, 10.1, 10.7], "optB88-vdW": [0.09, 0.34, 10.7, 11.4, 11.8], "RPBE": [0.07, 0.31, 11.1, 11.7, 12.1], "bonds_at_the_saddle": "H–H 1.38 Å", "log10_prefactor": 14.4}, {"step": "H2* → H2(g)", "times": "13/6", "rev-vdW-DF2": [0.39, 0.39, 11.3, 11.8, 12.2], "r²SCAN+rVV10": [0.52, 0.52, 9.9, 10.7, 11.2], "optB88-vdW": [0.36, 0.36, 11.6, 12.1, 12.4], "RPBE": [0.22, 0.22, 13.0, 13.1, 13.1], "log10_prefactor": 15.3}]}]}, "competing_reactions": {"fastest_steps_of_each_reactant_and_ligand": {"Co(CH2CHCH2)(CO)3*": [{"step": "Co(CH2CHCH2)(CO)3* → Co(CH2CHCH2)(CO)3(g)", "rev-vdW-DF2": [0.53, 0.53, 12.1, 12.9, 13.1], "r²SCAN+rVV10": [0.64, 0.64, 10.9, 11.9, 12.6], "optB88-vdW": [0.67, 0.67, 10.6, 11.6, 12.4], "RPBE": [-0.31, 0.0, 13.0, 13.1, 13.1], "log10_prefactor": 17.6}, {"step": "Co(CH2CHCH2)(CO)3* → Co(CO)3* + CH2CHCH2*", "values": "as above"}, {"step": "Co(CH2CHCH2)(CO)3* → Co(CH2CHCH)(CO)3* + H*", "rev-vdW-DF2": [-1.52, 0.1, 11.2, 11.1, 11.0], "r²SCAN+rVV10": [-2.07, 0.0, 13.0, 13.1, 13.0], "optB88-vdW": [-1.25, 0.36, 8.4, 8.8, 9.1], "RPBE": [-0.62, 1.09, 0.7, 2.4, 3.7], "bonds_at_the_saddle": "C–H 1.69 Å", "log10_prefactor": 12.0}], "CH2CHCH2*": [{"step": "CH2CHCH2* → CH2CHCH* + H*", "rev-vdW-DF2": [-0.18, 0.66, 6.3, 7.4, 8.2], "r²SCAN+rVV10": [-0.31, 0.62, 6.8, 7.8, 8.5], "optB88-vdW": [-0.17, 0.7, 5.9, 7.0, 7.9], "RPBE": [-0.08, 0.73, 5.6, 6.8, 7.7], "bonds_at_the_saddle": "C–H 1.18 Å", "log10_prefactor": 13.2}], "CO*": [{"step": "CO* → CO(g)", "values": "as above"}, {"step": "CO* → C* + O*", "rev-vdW-DF2": [-0.12, 2.06, -9.5, -5.8, -3.2], "r²SCAN+rVV10": [-0.36, 2.14, -10.3, -6.5, -3.8], "optB88-vdW": [-0.15, 2.07, -9.5, -5.8, -3.2], "RPBE": [0.16, 2.39, -13.0, -8.6, -5.6], "bonds_at_the_saddle": "C–O 1.78 Å", "log10_prefactor": 12.4}]}, "the_precursor_alone": {"about": "One dose and purge of the precursor on the clean face at 400 °C, in rev-vdW-DF2's simulation.", "gases_given_off_less_taken_up_per_nm2": {"CO(g)": 11, "H2(g)": 3.6, "Co(CH2CHCH2)(CO)3(g)": -3.6, "C2H2(g)": 0.0073}, "left_on_each_nm2": {"Si*": 5.1, "Co*": 4.0, "CHCHCH*": 3.6}, "one_of_its_routes": "Co(CH2CHCH2)(CO)3(g) → Co* + CHCHCH* + 3 CO(g) + H2(g)", "steps": [{"step": "Co(CH2CHCH2)(CO)3(g) → Co(CH2CHCH2)(CO)3*", "values": "as above"}, {"step": "Co(CH2CHCH2)(CO)3* → Co(CO)3* + CH2CHCH2*", "values": "as above"}, {"step": "Co(CO)3* → Co(CO)2* + CO*", "values": "as above"}, {"step": "Co(CO)2* → Co(CO)* + CO*", "values": "as above"}, {"step": "CH2CHCH2* → CH2CHCH* + H*", "values": "as above"}, {"step": "CH2CHCH* → CHCHCH* + H*", "rev-vdW-DF2": [-0.37, 5.2, 6.7, 7.7], "r²SCAN+rVV10": [-0.55, 0.87, 5.4, 6.8, 7.8], "optB88-vdW": [-0.32, 0.97, 4.4, 6.0, 7.1], "RPBE": [-0.28, 0.92, 4.9, 6.4, 7.5], "bonds_at_the_saddle": "C–H 1.77 Å", "log10_prefactor": 14.5}, {"step": "Co(CO)* → Co* + CO*", "values": "as above"}, {"step": "CO* → CO(g)", "times": "3", "values": "as above"}, {"step": "2 H* → H2*", "values": "as above"}, {"step": "H2* → H2(g)", "values": "as above"}]}, "by_thermodynamics": {"about": "Each reactant's most favourable overall reaction by itself or with the film, whatever its rate, among the calculated solids and this network's gases, by rev-vdW-DF2's free energy at 300 °C.", "Co(CH2CHCH2)(CO)3": {"reaction": "17/2 CoSi2(s) + Co(CH2CHCH2)(CO)3(g) → 19/2 CoSi(s) + 3/2 SiO2(s) + 6 SiC(s) + 5/2 H2(g)", "electronic energy, and free energy at 200, 300 and 400 °C with each gas at 1 bar, in eV": {"rev-vdW-DF2": [-11.69, -11.76, -11.69, -11.6], "r²SCAN+rVV10": [-12.51, -12.58, -12.5, -12.42], "optB88-vdW": [-12.02, -12.09, -12.01, -11.93], "RPBE": [-8.55, -8.62, -8.55, -8.46]}, "agreement": "The functionals agree on the sign at 300 °C, where they differ by up to 3.95 eV, or 35% of its mean size."}, "Si3H8": {"reaction": "Si3H8(g) → 3 Si(s) + 4 H2(g)", "electronic energy, and free energy at 200, 300 and 400 °C with each gas at 1 bar, in eV": {"rev-vdW-DF2": [-0.87, -2.29, -2.55, -2.82], "r²SCAN+rVV10": [-0.72, -2.15, -2.41, -2.68], "optB88-vdW": [-0.78, -2.2, -2.47, -2.74], "RPBE": [-0.21, -1.63, -1.89, -2.16]}, "agreement": "The functionals agree on the sign at 300 °C, where they differ by up to 0.66 eV, or 28% of its mean size."}}, "decomposition_in_the_gas": {"method": "Single points in Gaussian bases in our DFT code, on PBE0-D3(BJ) structures, for the single steps that a search with the learned potential OrbMol-v2 found likeliest. Saddles have transition-state theory's rates, and bonds that break without one a ceiling, from rejoining at every collision. The rates are for 10 Pa of the vapour in 100 Pa of N2, and are forward ones alone, so less is lost where the products rejoin. Surfaces, chains and routes of several steps aren't counted, and can be far faster. Against 5 measured rates of silanes' and aluminium alkyls' eliminations at high pressure, the rates were off by a mean factor of 18.1 in ωB97M-V, 19.8 in PBE0-D3(BJ) and 86.0 in r²SCAN-D4. As free-energy barriers, in ωB97M-V, 8 differences between them of over 0.2 eV (0.68 on average) were 29% off, and 100% had the right sign. So ωB97M-V missed our pass mark (tenfold, with differences under 50% off and 85% right in sign). No transition metal's rate was checked, nor the slowing at low pressure. These rates aren't in the simulation.", "Co(CH2CHCH2)(CO)3": {"fastest_at_400_°C": "Co(CH2CHCH2)(CO)3 → Co(CH2CHCH2)(CO)2 + CO", "log10 of a ceiling on the calculated channels' forward rate per second at 200, 300 and 400 °C": {"ωB97M-V": [5.6, 6.3, 6.6], "PBE0-D3(BJ)": [4.8, 5.8, 6.3], "r²SCAN-D4": [3.1, 4.9, 5.8], "ωB97M(2)": [0.8, 3.6, 5.1], "CCSD(T)": [4.6, 5.7, 6.3]}}, "Si3H8": {"fastest_at_400_°C": "Si3H8 → SiH3SiH + SiH4", "log10 of a ceiling on the calculated channels' forward rate per second at 200, 300 and 400 °C": {"ωB97M-V": [-6.4, -2.3, 0.6], "PBE0-D3(BJ)": [-8.8, -4.2, -1.2], "r²SCAN-D4": [-8.9, -4.2, -1.1], "ωB97M(2)": [-6.9, -2.7, 0.2], "CCSD(T)": [-7.0, -2.7, 0.2]}}}}, "simulated_growth": {"about": "Simulated every 25 °C. Growth is the metal's atoms a nm² in the last cycle, and counts from 0.15. It's unlimited, as in chemical vapour deposition, if it's over 30 or if a dose of the precursor by itself still deposits over a quarter as much after 200 to 1,900 s of it, on the shared steps, which lack any traps or routes that this cycle's add. That deposit may then still be changing, by tenfold or more. What one reactant deposits otherwise is named at about that share, and etching is a net loss of the metal. Such rates assume an endless supply of gas. Self-limited growth needn't be saturated, since the cycle may clear the residues that stop a reactant by itself. A window is where growth is self-limited, the metal's share of the deposit is within 9 at.% of the film's, the precursor doesn't go on depositing with its residues, and no foreign solid is named. One is named only if it's favoured at the end of every dose (in unlimited growth, of the precursor's), among the elements and the incomplete set of compounds, nearly all binary, that were calculated. The face also has to hold over one atom a nm² of each of its foreign elements, even if only in whole ligands, so a solid may be favoured within a window too. Of several, the one that gains most for each of its atoms is named, though another may be more stable. All four functionals put every checked deposition from a halide, a carbonyl or RuO4 too far uphill, by about half of its enthalpy's mean size, so a lack of growth, or etching, may be false even where they agree.", "doubt": "The precursor's carbon has no sink in the model's main runs, so any that stays shuts the face, and limits the growth by assumption. A lack of deposition by the precursor alone, or a window's upper end, is therefore no sign that it's stable. In the other limit, if its carbon can also become graphite with no barrier, which may be too easy, the precursor alone first goes on depositing at 475 °C in rev-vdW-DF2. Only bare C atoms and chains become graphite, so any other fragments can jam the face, and delay that by over 100 K.", "rev-vdW-DF2": {"outcomes": {"50 °C": "no growth of CoSi2", "75 to 650 °C": "no growth of CoSi2, with solid C favoured"}, "°C": [100, 150, 200, 250, 300, 350, 400], "Co in a cycle": [0.015, 0, 0, 0, 0, 0, 0.0085], "Si in a cycle": [0.03, 0, 0, 0, 0, 0, 0.017], "Co from the precursor alone, with no sink for its carbon": [0, 0, 0, 0, 0, 0, 0], "Co from the precursor alone, if its residues can form solids, and its carbon graphite, with no barrier": [0, 0, 0, 0, 0, 0, 0], "still_changing_in_the_last_cycle": "50, 100 and 425 to 475 °C", "earlier_cycles_that_did_grow_where_the_last_doesn't,_if_ten_or_more": {"125 °C": 17, "250 °C": 11, "275 °C": 10}, "C left in broken ligands by its first dose": [3.6, 4.2, 6.7, 10, 10, 11, 11], "at_400_°C_where_the_cycles_give_no_growth": {"left_on_each_nm2": {"Si*": 15, "CHCHCH*": 4.4, "C2*": 0.71}, "most_limiting_step": "None was confirmed. Making CHCHCH* → C2H2* + CH* ten times faster both ways raises the growth a few cycles later from 0.0084 to 0.15, the most of 24 tried that pile up no residue, but that gain fades. Over the last 20 of 200 more cycles the mean growth is 0.0069 with that haste, and 0.0068 without. No other step was followed so long."}}, "r²SCAN+rVV10": {"outcomes": {"50 to 75 °C": "no growth of CoSi2", "100 °C": "no growth of CoSi2, with solid SiC favoured", "125 to 650 °C": "no growth of CoSi2, with solid C favoured"}, "°C": [100, 150, 200, 250, 300, 350, 400], "Co in a cycle": [0, 0, 0, 0, 0, 0, 0], "Si in a cycle": [0, 0, 0, 0, 0, 0, 0], "Co from the precursor alone, with no sink for its carbon": [0, 0, 0, 0, 0, 0, 0], "Co from the precursor alone, if its residues can form solids, and its carbon graphite, with no barrier": [0, 0, 0, 0, 0, 0, 0], "still_changing_in_the_last_cycle": "75 and 500 to 525 °C", "C left in broken ligands by its first dose": [6.5, 8.2, 11, 14, 15, 15, 15], "at_400_°C_where_the_cycles_give_no_growth": {"left_on_each_nm2": {"Si*": 15, "CHCHCH*": 5.0}}}, "optB88-vdW": {"outcomes": {"50 to 75 °C": "no growth of CoSi2, with solid SiC favoured", "100 to 650 °C": "no growth of CoSi2, with solid C favoured"}, "°C": [100, 150, 200, 250, 300, 350, 400], "Co in a cycle": [0, 0, 0, 0, 0, 0, 0.027], "Si in a cycle": [0, 0, 0, 0, 0, 0, 0.054], "Co from the precursor alone, with no sink for its carbon": [0.0089, 0.013, 0, 0, 0, 0, 0], "Co from the precursor alone, if its residues can form solids, and its carbon graphite, with no barrier": [0.0089, 0.013, 0, 0, 0, 0, 0], "still_changing_in_the_last_cycle": "50 to 100 and 400 to 450 °C", "C left in broken ligands by its first dose": [3.4, 5.3, 9.8, 10, 10, 10, 11], "at_400_°C_where_the_cycles_give_no_growth": {"left_on_each_nm2": {"Si*": 15, "CHCHCH*": 3.8, "C2*": 1.6}, "most_limiting_step": "None was confirmed. Making CHCHCH* → C2H2* + CH* ten times faster both ways raises the growth a few cycles later from 0.026 to 0.25, the most of 26 tried that pile up no residue, but that gain fades. Over the last 20 of 200 more cycles the mean growth is 0.0019 with that haste, and 0.014 without. No other step was followed so long."}}, "RPBE": {"outcomes": {"50 to 475 °C": "no growth of CoSi2", "500 to 650 °C": "no growth of CoSi2, with solid C favoured"}, "°C": [100, 150, 200, 250, 300, 350, 400], "Co in a cycle": [0, 0, 0, 0, 0, 0, 0], "Si in a cycle": [0.0089, 0, 0, 0, 0, 0, 0.0084], "Co from the precursor alone, with no sink for its carbon": [0, 0, 0, 0, 0, 0, 0], "Co from the precursor alone, if its residues can form solids, and its carbon graphite, with no barrier": [0, 0, 0, 0, 0, 0, 0], "still_changing_in_the_last_cycle": "100 to 125 and 575 to 600 °C", "C left in broken ligands by its first dose": [0, 0, 0, 0, 0, 0.008, 0.014], "at_400_°C_where_the_cycles_give_no_growth": {"left_on_each_nm2": {"Si*": 15, "C2*": 0.19, "Co*": 0.074}, "most_limiting_step": "The face is still slowly filling with C, of which the doses remove less than they bring."}}, "rev-vdW-DF2, if every adsorbate crowds every other": {"50 to 75 °C": "no growth of CoSi2", "100 to 475 °C": "no growth of CoSi2, with solid C favoured", "500 to 550 °C": "no growth of CoSi2; the precursor by itself deposits more if its residues can form Co3C (which is unstable to its elements at 300 °C, and so stands for an impure film)", "575 to 650 °C": "self-limited growth, with solid C favoured; the precursor by itself deposits more if its residues can form Co3C (which is unstable to its elements at 300 °C, and so stands for an impure film)"}}, "one_simulated_cycle": {"about": "Cycle 100 of rev-vdW-DF2's simulation at 400 °C, on each nm². Only the largest amounts are given.", "doses": [{"dose": "Co(CH2CHCH2)(CO)3", "gases_given_off_less_taken_up": {"CO(g)": 0.025, "H2(g)": 0.01, "Co(CH2CHCH2)(CO)3(g)": -0.0085}, "left_after_its_purge": {"Si*": 15, "CHCHCH*": 4.4, "C2*": 0.7}, "change_in_solids": {}}, {"dose": "Si3H8", "gases_given_off_less_taken_up": {"H2(g)": 0.027, "C2H2(g)": 0.0097, "Si3H8(g)": -0.0057}, "left_after_its_purge": {"Si*": 15, "CHCHCH*": 4.4, "C2*": 0.71}, "change_in_solids": {}}]}, "simulated_window_up_to_400_°C": {"rev-vdW-DF2": "none", "r²SCAN+rVV10": "none", "optB88-vdW": "none", "RPBE": "none", "agreement": "No functional has one.", "rev-vdW-DF2, if every adsorbate crowds every other": "none"}}